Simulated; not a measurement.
{"formula": "Nd3OsO7", "space_group": "Cmcm", "property": "orbital make-up of the electronic states", "method": {"name": "r²SCAN, with Löwdin's projections of the states", "program": "our DFT code", "known_error": "In our tests on 61 crystals, our DFT code and VASP agreed within 0.05 eV on a centre and 1 point on a share nine times in ten, but another choice of orbitals often changes a share by 10 to 60% of itself, and typically moves a centre by 0.1 eV, or by 0.3 for an early metal's d and 0.7 for a metal's p."}, "notes": ["Our DFT code projects the states on free atoms' orbitals, made orthogonal by Löwdin's method, and our own script averages over energy, so counts and shares are approximate.", "A shell's centre is the mean energy of the middle 80% of its filled states, over all its element's atoms, and its marks are the means around their 10% and 90% points. Its count includes its share of the bonds, so a formally empty shell has one too.", "What a shell has below the lowest energy that is counted, as in the 2s bands of N, O and F, is left out, so its count can be short.", "Energies are from the valence-band top, and states are counted down to −12 eV. A shell may have gaps between its marks, so its centre is a mean and needn't be a level. Weight in a distant band can pull a mark far out, and the centre too.", "The shares of the highest filled and the lowest empty state are means over any states that are degenerate with them. Those within 0.3 eV can differ, since a flatter band nearby can outweigh that state.", "The rest of the states lies in shells that aren't named, such as most elements' outer s, or in no orbital, as between the atoms. Most metals' empty p shells aren't projected on, so their neighbours' counts and shares take in part of that weight.", "The d shell of Nd is wide enough to take in part of the neighbours' states, so its weight in the filled states can be too high.", "These states are calculated without spin–orbit coupling, which would split Os 5d.", "The remaining notes are on the crystal's structure and ground state.", "Nd is calculated as trivalent, with its 4f electrons held in the core, so their moment and levels are left out. Its PAW file is pslibrary's, regenerated with an added f projector that was set by agreement with VASP.", "With spin–orbit coupling a gap in r²SCAN is usually too narrow, so it needn't be nearer the real one than the gap without.", "The ground state's values with spin–orbit coupling are our DFT code's without it, plus the changes that VASP finds in r²SCAN, since our DFT code can't add it with our PAW files that hold 4f electrons in the core.", "The magnetic orders were compared without spin–orbit coupling, which is strong on Os, and can change which is lowest.", "r²SCAN can choose the wrong magnetic order, or give one to a crystal that really has none."], "caution": "The crystal's structure or ground state is in some doubt; see the notes after the results.", "values": {"filled_shells": {"Nd 5d": {"electrons_per_atom": 1.2, "centre_eV": -3.32, "lower_mark_eV": -5.4, "upper_mark_eV": -1.7}, "Os 5d": {"electrons_per_atom": 5.3, "centre_eV": -4.23, "lower_mark_eV": -6.7, "upper_mark_eV": -0.2}, "O 2p": {"electrons_per_atom": 4.9, "centre_eV": -3.05, "lower_mark_eV": -5.7, "upper_mark_eV": -1.4}}, "shares_within_0.3_eV_of_the_valence_band_top_percent": {"O 2p": 48, "Os 5d": 45, "Nd 5d": 4, "the rest": 3}, "shares_within_0.3_eV_of_the_conduction_band_bottom_percent": {"Os 5d": 66, "O 2p": 25, "Nd 5d": 5, "the rest": 4}, "shares_of_the_highest_filled_state_percent": {"O 2p": 48, "Os 5d": 45, "Nd 5d": 4, "the rest": 3}, "shares_of_the_lowest_empty_state_percent": {"Os 5d": 66, "O 2p": 19, "Nd 5d": 9, "the rest": 5}}, "structure": {"cell": {"a": 10.956, "b": 7.461, "c": 7.547}, "sites": [["Nd", "4a", 0, 0, 0], ["Nd", "8g", 0.2238, 0.3049, 0.25], ["Os", "4b", 0, 0.5, 0], ["O", "4c", 0, 0.426, 0.25], ["O", "8g", 0.1315, 0.0271, 0.25], ["O", "16h", 0.1248, 0.314, 0.5376]], "relaxed_in": "r²SCAN", "starting_structure": "a calculated one from the Materials Project"}, "ground_state": {"method": "r²SCAN", "program": "our DFT code", "energy_above_hull_meV_per_atom": 0, "magnetic_order_without_4f_moments": "antiferromagnetic"}, "notes_on_the_results": {"notes": ["The remaining notes are on the crystal's structure and ground state.", "The ground state's band edges weren't searched for again with spin–orbit coupling, so its gap with that may be too wide.", "Without a U, the gap in r²SCAN of a compound with moments on an open d shell can be several times too narrow."]}, "run_times": {"this_property": ["Our DFT code, r²SCAN single point with density of states (44 atoms, 48 k-points, 360-point k-mesh for the density of states, spin-polarised): 4.3 min on 16 vCPUs (AMD EPYC)."]}}